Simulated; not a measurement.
{"material": "amorphous SiO₂/largely crystalline HfO₂ with an oxide layer of 50% Ta and 50% Y, at 3.6×10¹⁴ cations/cm²", "family": "thinner and thicker dipole layers between amorphous silica and largely crystalline hafnia", "design": {"dopant": "Y", "codopant": "Ta", "share": 50, "cations": 4}, "added_cations_1e14_per_cm2": {"Ta": 1.81, "Y": 1.81}, "method": "Learned potentials made this structure. NEP89 quenched the two films, and PET-MAD relaxed them, and then, with every mass set to 25 u, melted the middle of the stack at 5000 K, held it at 3200 K for 4.5 ps, cooled it to 1400 K in 9 ps and then to 100 K, and relaxed it. r²SCAN at 500 eV (PAW, Γ point, dipole correction) then relaxed it for up to 12 steps, towards 0.12 eV/Å. Atoms tagged 0 stayed where the potentials put them, and those tagged 2 moved as one body. The undoped stacks' and crystalline oxides' values were calculated beforehand in the DFT code, with the same PAW files. A threshold shift is the vacuum step of a blank, which is the same stack with a layer of HfO₂, less this stack's. The blank's layer has as many cations as this one. What HSE06 adds to the blank is taken from a blank with eight. No cell was tested for whether bonds still join the silica to the hafnia.", "check_against_measurements": "At this dose the method failed its check. With La, Al and Y, mean shifts from the blank were 0.165 V off, where predicting no shift gives 0.166, though the three came out in the measured order. From the stack with no layer, which wasn't the check's zero, they were 0.05 V off. The measured values were interpolated or scaled from other doses, and the other elements and quantities are unchecked at this one. Measured with Ta alone, in other stacks: about +0.1 V from a cap of unknown dose (Sato et al., VLSI Symposium 2008). Measured with Y alone, in other stacks: −0.14 V for 0.1 nm of its oxide, and −0.22 V for 0.7 nm (Zheng et al., IEEE Transactions on Electron Devices, 2022).", "limits": "There is no silicon channel, gate metal or fixed charge, and the layer was put at the interface by hand. The potentials have no explicit long-range electrostatics. PET-MAD's energies favour large dipoles more than r²SCAN's do, so it probably exaggerates differences between layers. The slab's free faces can set its gap. The melt's height is fixed by an assumed volume for each oxide, which the added thickness mostly repeats.", "note": "This is one small glass. Its step scatters from glass to glass by 0.6 to 1.2 V, depending on the layer, so only the mean of many is a prediction. A state's shares are as the DFT code divides it among the atoms, and another division would give other shares.", "zero_of_the_shifts": "The blank only adds HfO₂ to HfO₂, which should shift nothing, yet its vacuum step lies 0.21 ± 0.05 V from that of the stack with no layer, for an unknown cause. So the zero of these shifts is unsure by about that much, and those from the blank were mostly more negative than the measured ones. This layer's mean shift is negative from the blank and positive from the stack with no layer, so the calculation doesn't show which way it moves a threshold.", "threshold_shift_of_all_cells_V": {"mean": -0.13, "standard_error": 0.082, "cells": 127, "mean_from_the_stack_with_no_layer": 0.084}, "r2SCAN": {"vacuum_step_hafnia_less_silica_eV": 0.44, "slab_gap_eV": 3.14, "highest_filled_state_shares": {"O": 0.93, "Si": 0.0, "Hf": 0.06, "Ta": 0.0, "Y": 0.01}, "lowest_empty_state_shares": {"O": 0.56, "Si": 0.08, "Hf": 0.21, "Ta": 0.15, "Y": 0.01}, "threshold_shift_V": -2.305, "largest_force_left_eV_per_angstrom": 0.098, "dopants": {"Ta": {"effective_coordination_number": 4.22, "oxygen_bond_angstrom": 1.889, "share_of_its_oxygens_on_Si": 0.0, "share_of_its_oxygens_on_Hf": 1.0}, "Y": {"effective_coordination_number": 5.65, "oxygen_bond_angstrom": 2.271, "share_of_its_oxygens_on_Si": 0.08, "share_of_its_oxygens_on_Hf": 0.92}}, "Si_O_Si_bridges": 48, "oxygens_on_one_Si": 0, "O_O_bonds": 0}, "structure_from_the_learned_potentials": {"cell_angstrom": [10.5, 10.5, 28.0], "elements": "O Si O O Si Si O O O O O Si O Si O Si O O Si O O O O Si Si O Si O Si O Si O O O Si Si O O Si O O O Si O Si O Si Si Si O O O Si Si O O O Si O O O O O O O Si O O O O O O O O O Hf Hf O O O O O O O O Hf O O O O O O O Hf O O O O O O Hf Hf O O O O Hf O Hf Hf O O O Hf Hf O O O O Hf O O O Hf O Hf O O O Hf Hf Hf O Hf O Hf O Hf Hf Hf Hf O O Hf O O Ta O Y O O O Y O O Ta", "tags": "100000110010011000101101101111001010101110010001001100001110001000001010212211122222122112221212211112211111122111121221112122222222221111221111111111111111", "positions_angstrom": [[8.438, 9.428, 9.57], [5.124, 1.172, 6.165], [5.323, 3.706, 8.503], [8.865, 1.651, 5.868], [7.66, 2.62, 6.387], [10.136, 1.412, 6.838], [7.787, 1.313, 12.293], [3.731, 0.454, 10.294], [8.237, 4.099, 6.135], [4.528, 6.225, 8.509], [0.347, 8.464, 12.192], [8.641, 9.618, 7.995], [7.549, 8.554, 5.144], [3.558, 0.972, 11.81], [3.077, 2.5, 11.858], [0.167, 6.698, 8.529], [8.772, 8.165, 7.293], [3.753, 8.69, 8.97], [2.849, 9.99, 9.334], [9.89, 0.076, 7.717], [1.342, 2.593, 9.933], [5.038, 0.946, 12.488], [0.75, 8.021, 7.733], [9.819, 7.362, 11.533], [1.006, 9.893, 11.745], [2.434, 0.303, 8.029], [7.337, 8.67, 10.491], [8.259, 7.812, 11.52], [2.328, 3.519, 10.845], [3.312, 4.352, 9.904], [5.025, 7.752, 8.554], [9.002, 6.321, 5.325], [6.199, 1.777, 10.235], [10.246, 2.674, 7.867], [9.297, 1.673, 11.832], [6.013, 2.256, 8.7], [10.367, 0.479, 12.197], [3.163, 4.462, 7.106], [10.302, 2.846, 9.459], [1.425, 4.496, 11.771], [6.506, 9.785, 11.281], [3.552, 1.296, 5.785], [1.809, 5.321, 6.804], [2.444, 10.403, 12.504], [9.44, 5.14, 6.353], [1.423, 5.681, 8.357], [2.34, 0.419, 6.419], [10.306, 4.472, 11.722], [8.935, 7.883, 5.685], [7.305, 10.165, 7.271], [1.477, 9.723, 10.204], [9.286, 8.216, 14.759], [4.047, 4.688, 8.498], [1.264, 8.144, 6.184], [5.156, 1.198, 7.803], [0.493, 4.634, 6.083], [6.256, 7.836, 9.627], [6.404, 0.862, 11.568], [9.882, 4.283, 10.138], [9.471, 5.82, 7.831], [0.996, 1.225, 6.013], [10.416, 8.448, 5.28], [9.829, 5.916, 12.323], [2.024, 6.709, 5.937], [6.22, 2.295, 5.675], [6.49, 9.203, 6.222], [7.465, 2.416, 7.991], [5.609, 8.139, 7.078], [10.333, 7.112, 10.029], [2.268, 9.375, 5.897], [9.352, 1.765, 10.209], [5.518, 10.246, 5.488], [4.396, 5.029, 22.806], [0.207, 5.174, 18.832], [6.88, 10.277, 21.039], [8.355, 3.278, 22.426], [9.221, 6.846, 18.852], [3.029, 8.774, 18.902], [0.314, 8.308, 19.066], [1.631, 3.274, 21.04], [4.398, 8.526, 22.803], [6.878, 3.279, 21.043], [9.603, 3.286, 20.838], [4.399, 1.528, 22.804], [0.119, 5.571, 15.636], [5.766, 5.029, 21.333], [4.356, 10.28, 20.846], [2.998, 1.703, 18.31], [3.019, 10.185, 16.855], [1.631, 6.774, 21.042], [1.956, 1.522, 22.854], [9.65, 1.53, 22.792], [8.408, 0.42, 15.692], [0.517, 5.025, 21.325], [0.124, 10.165, 17.223], [7.21, 8.529, 22.854], [1.955, 5.022, 22.855], [5.424, 1.551, 19.306], [0.853, 1.068, 14.96], [5.813, 0.314, 17.04], [1.99, 1.744, 16.503], [0.52, 8.524, 21.323], [4.352, 6.78, 20.848], [8.214, 1.346, 18.337], [8.034, 3.372, 17.02], [8.218, 5.015, 19.074], [4.587, 3.134, 15.207], [4.656, 8.114, 14.363], [5.512, 6.446, 14.781], [0.521, 1.524, 21.322], [7.211, 1.527, 22.853], [5.528, 6.267, 16.746], [6.377, 2.262, 14.991], [9.345, 10.275, 18.808], [4.197, 3.197, 18.79], [1.956, 8.526, 22.854], [0.073, 1.509, 19.298], [6.88, 6.777, 21.044], [1.633, 10.275, 21.037], [1.502, 4.944, 17.21], [5.512, 8.638, 19.179], [2.29, 6.839, 17.136], [9.649, 5.03, 22.799], [9.5, 3.142, 18.603], [9.651, 8.526, 22.794], [8.356, 6.776, 22.427], [4.351, 3.283, 20.848], [9.603, 6.779, 20.838], [7.209, 5.027, 22.856], [3.101, 3.274, 22.432], [8.357, 10.276, 22.424], [5.768, 1.527, 21.332], [9.606, 10.278, 20.838], [3.103, 10.274, 22.43], [4.623, 4.823, 14.185], [6.833, 4.897, 17.638], [2.761, 3.622, 16.184], [1.68, 8.701, 17.493], [3.103, 6.774, 22.432], [5.769, 8.528, 21.332], [4.49, 10.296, 18.616], [5.557, 4.977, 19.199], [7.448, 5.952, 14.37], [10.222, 10.039, 15.278], [1.396, 8.851, 15.328], [2.952, 4.783, 18.641], [9.045, 6.471, 15.234], [9.723, 3.131, 12.459], [3.309, 9.745, 14.74], [0.474, 3.062, 17.217], [3.508, 1.485, 14.982], [8.321, 6.449, 16.957], [4.136, 6.83, 18.626], [5.382, 3.394, 17.1], [8.304, 8.587, 18.714], [7.157, 1.494, 16.535]]}, "structure_after_r2SCAN": {"cell_angstrom": [10.5, 10.5, 28.0], "elements": "O Si O O Si Si O O O O O Si O Si O Si O O Si O O O O Si Si O Si O Si O Si O O O Si Si O O Si O O O Si O Si O Si Si Si O O O Si Si O O O Si O O O O O O O Si O O O O O O O O O Hf Hf O O O O O O O O Hf O O O O O O O Hf O O O O O O Hf Hf O O O O Hf O Hf Hf O O O Hf Hf O O O O Hf O O O Hf O Hf O O O Hf Hf Hf O Hf O Hf O Hf Hf Hf Hf O O Hf O O Ta O Y O O O Y O O Ta", "tags": "100000110010011000101101101111001010101110010001001100001110001000001010212211122222122112221212211112211111122111121221112122222222221111221111111111111111", "positions_angstrom": [[8.43, 9.432, 9.564], [5.124, 1.172, 6.165], [5.323, 3.706, 8.503], [8.865, 1.651, 5.868], [7.66, 2.62, 6.387], [10.136, 1.412, 6.838], [7.784, 1.315, 12.272], [3.711, 0.449, 10.306], [8.237, 4.099, 6.135], [4.528, 6.225, 8.509], [0.317, 8.463, 12.181], [8.641, 9.618, 7.995], [7.549, 8.554, 5.144], [3.538, 0.937, 11.841], [3.046, 2.464, 11.867], [0.167, 6.698, 8.529], [8.772, 8.165, 7.293], [3.753, 8.69, 8.97], [2.844, 9.986, 9.342], [9.89, 0.076, 7.717], [1.339, 2.575, 9.927], [5.03, 0.946, 12.475], [0.75, 8.021, 7.733], [9.799, 7.349, 11.536], [0.991, 9.878, 11.718], [2.434, 0.303, 8.029], [7.328, 8.674, 10.489], [8.239, 7.792, 11.496], [2.328, 3.493, 10.849], [3.31, 4.319, 9.892], [5.025, 7.752, 8.554], [9.002, 6.321, 5.325], [6.189, 1.778, 10.227], [10.246, 2.674, 7.867], [9.287, 1.674, 11.805], [6.013, 2.256, 8.7], [10.365, 0.482, 12.096], [3.163, 4.462, 7.106], [10.302, 2.845, 9.462], [1.434, 4.498, 11.747], [6.492, 9.79, 11.264], [3.552, 1.296, 5.785], [1.809, 5.321, 6.804], [2.424, 10.345, 12.478], [9.44, 5.14, 6.353], [1.423, 5.681, 8.357], [2.34, 0.419, 6.419], [10.316, 4.467, 11.71], [8.935, 7.883, 5.685], [7.305, 10.165, 7.271], [1.467, 9.684, 10.177], [9.148, 7.945, 14.671], [4.047, 4.688, 8.498], [1.264, 8.144, 6.184], [5.156, 1.198, 7.803], [0.493, 4.634, 6.083], [6.258, 7.838, 9.612], [6.392, 0.867, 11.571], [9.903, 4.292, 10.118], [9.471, 5.82, 7.831], [0.996, 1.225, 6.013], [10.416, 8.448, 5.28], [9.817, 5.899, 12.305], [2.024, 6.709, 5.937], [6.22, 2.295, 5.675], [6.49, 9.203, 6.222], [7.465, 2.416, 7.991], [5.609, 8.139, 7.078], [10.318, 7.112, 10.022], [2.268, 9.375, 5.897], [9.314, 1.785, 10.179], [5.518, 10.246, 5.488], [4.231, 4.751, 22.79], [0.048, 4.872, 18.803], [6.715, 10.0, 21.023], [8.19, 3.0, 22.41], [9.062, 6.572, 18.846], [2.876, 8.514, 18.874], [0.149, 8.04, 19.053], [1.466, 2.997, 21.024], [4.233, 8.249, 22.787], [6.712, 3.001, 21.027], [9.438, 3.009, 20.822], [4.234, 1.25, 22.787], [-0.031, 5.296, 15.562], [5.6, 4.751, 21.317], [4.191, 10.002, 20.83], [2.83, 1.476, 18.249], [2.852, 9.937, 16.842], [1.466, 6.497, 21.026], [1.791, 1.245, 22.837], [9.485, 1.252, 22.776], [8.259, 0.179, 15.586], [0.352, 4.747, 21.309], [-0.109, 9.83, 17.193], [7.045, 8.251, 22.838], [1.79, 4.745, 22.839], [5.26, 1.268, 19.275], [0.761, 0.721, 14.916], [5.655, 0.056, 16.961], [1.854, 1.516, 16.454], [0.355, 8.246, 21.307], [4.187, 6.502, 20.832], [8.052, 1.052, 18.265], [7.888, 3.104, 16.996], [8.055, 4.751, 19.041], [4.454, 2.906, 15.184], [4.509, 7.898, 14.356], [5.374, 6.222, 14.756], [0.356, 1.246, 21.306], [7.046, 1.249, 22.837], [5.386, 6.007, 16.707], [6.259, 2.068, 14.95], [9.156, 9.985, 18.808], [4.058, 2.927, 18.781], [1.791, 8.248, 22.838], [-0.109, 1.225, 19.262], [6.714, 6.5, 21.028], [1.468, 9.998, 21.021], [1.349, 4.678, 17.187], [5.36, 8.37, 19.129], [2.115, 6.575, 17.143], [9.484, 4.752, 22.783], [9.358, 2.864, 18.574], [9.486, 8.249, 22.778], [8.191, 6.498, 22.411], [4.186, 3.005, 20.832], [9.438, 6.501, 20.822], [7.044, 4.75, 22.84], [2.936, 2.996, 22.416], [8.192, 9.998, 22.408], [5.603, 1.249, 21.316], [9.441, 10.001, 20.822], [2.938, 9.996, 22.413], [4.502, 4.598, 14.157], [6.681, 4.629, 17.611], [2.603, 3.392, 16.111], [1.514, 8.44, 17.489], [2.938, 6.496, 22.416], [5.604, 8.25, 21.315], [4.354, 10.012, 18.584], [5.401, 4.699, 19.168], [7.3, 5.707, 14.319], [10.065, 9.744, 15.26], [1.242, 8.552, 15.328], [2.801, 4.499, 18.588], [8.9, 6.207, 15.193], [9.733, 3.122, 12.429], [3.128, 9.503, 14.751], [0.328, 2.786, 17.172], [3.402, 1.246, 14.926], [8.195, 6.216, 16.917], [3.969, 6.554, 18.611], [5.234, 3.128, 17.076], [8.125, 8.294, 18.749], [7.018, 1.228, 16.478]]}, "run_times": ["melt and quench of 2 cells with the learned potential PET-MAD, 64 runs (156 atoms): 2,221 to 5,518 s each on 4 vCPUs (AMD EPYC, Intel Xeon).", "r²SCAN relaxation, 127 runs (156 atoms): 96 to 543 s each on 16 vCPUs (AMD EPYC, Intel Xeon).", "HSE06 single point, 4 runs (156 atoms): 345 to 803 s each on 16 vCPUs (AMD EPYC, Intel Xeon)."]}